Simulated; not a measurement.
{"formula": "Al2O3", "space_group": "R-3c", "property": "a dopant's or impurity's charge states, levels and formation energy", "of": {"defect": "Br on O's site"}, "series": ["Guests on O's site in Al2O3 (R-3c)", "Br on O's site in different crystals"], "results": {"r²SCAN": {"method": {"name": "r²SCAN supercell at one k-point, searched from several starting structures in PBEsol, with more supplied afterwards, corrected for its size, and set against HSE06's band edges, with the energies of the states that are stable or nearly so from a larger supercell of 190 atoms", "program": "VASP 6.6.1 for the supercells and the alignment of the band edges, and our DFT code for the host's permittivities, gap in HSE06 and competing phases, with our own scripts for the search, the relaxations and the size correction", "known_error": "As it's run here, 16 levels of single donors were 0.12 eV from measured ones on average, or 39% of their mean depth. It gave no value for 4 more, which may be the harder ones. The tests of the method as it's run here weren't blind: the calculation, and our rules for which values count, were refined after results on those cases had been seen, though nothing was fitted to them. With earlier builds and no larger supercell, a blind test missed our pass mark on 20 donors, whose depths were 0.15 eV from measured ones on average (75% of the mean depth). Formation energies were checked only for 8 interstitial 3d metals in Si, and were 0.43 eV (16%) from measured ones on average, and mostly too low.", "formation_energies": "They are VASP's, all lowered by 0.13 eV, which is our DFT code's difference from it on single points at a charge of +1, each with its own elements. That is because VASP's PAW files here are lighter. At a charge of +5 the shifted energy still lies about 0.15 eV above our DFT code's."}, "values": {"host_band_gap_in_HSE06_eV": 8.11, "stable_charges": [5, 1, 0], "further_charges_may_be_stable": true, "transition_levels": [{"charges": "+5/+1", "above_valence_band_eV": 0.94, "below_conduction_band_eV": 7.17}, {"charges": "+1/0", "above_valence_band_eV": null, "below_conduction_band_eV": null}], "formation_energy_with_fermi_level_at_valence_band_top_eV": {"+5": -2.52, "+4": -1.37, "+3": -0.29, "+2": 0.7, "+1": 1.26, "0": null, "-1": 16.87}, "formation_energy_with_fermi_level_in_mid_gap_eV": 5.31, "growth_for_these_energies": {"favours_the_defect": "most", "chemical_potentials_from_elements_at_0_K_eV": {"Br": -1.67, "O": -5.51}, "in_equilibrium_with": ["elemental Al", "solid AlBr₃ from the Materials Project"]}, "unpaired_electrons": {"+5": 0, "+1": 0, "0": 1}, "capture_of_a_carrier": {"charge_before": 5, "captures": "electron", "zero_phonon_line_eV": 6.96, "relaxation_energy_eV": 2.04, "mean_phonon_energy_meV": 77, "huang_rhys_factor": 26.5, "classical_barrier_to_nonradiative_capture_eV": 2.96, "emission_peak_if_radiative_eV": 4.92, "emission_width_at_300_K_eV": 0.98}}, "bader_charges": {"method": "Bader's partition of r²SCAN's density in our DFT code, on VASP's structures and spins, in units of e. They are usually much smaller than formal charges.", "by_the_cell's_charge": {"+5": {"guest": 1.18, "atom_that_it_replaces": -1.73, "nearest_neighbours": [{"element": "O", "count": 2, "mean_charge": -1.13, "in_the_perfect_crystal": -1.73}]}, "+1": {"guest": -0.9, "atom_that_it_replaces": -1.73, "nearest_neighbours": [{"element": "Al", "count": 4, "mean_charge": 2.58, "in_the_perfect_crystal": 2.6}]}}}, "second_code": {"method": "Our DFT code repeated the stable states in r²SCAN as single points on VASP's structures and spins, with its own PAW files and its own energies of the elements. It then searched each for a lower electronic state, with the spin free and the atoms held. The structures, the band edges, any change in a larger supercell and any hydrogen-like estimate are taken from the first calculation, so those aren't checked. For a localised carrier only the closed shell at its structure was repeated, since its energy is taken from that.", "levels_above_valence_band": {"(+5/+1)": {"VASP_eV": 0.94, "dft_eV": 0.98, "difference_as_percent_of_the_gap": 0.5}}, "formation_energy_from_the_elements_in_mid_gap": {"VASP_eV": 9.28, "dft_eV": 9.15, "difference_as_percent": -1.4}, "search_by_charge": {"+5": "It found no state more than 0.05 eV lower.", "+1": "It found no state more than 0.05 eV lower."}}}, "HSE06": {"method": {"name": "HSE06 supercell at one k-point, with the atoms relaxed from where r²SCAN left them after a search in PBEsol, and also from where the other hybrid did, and from the structures that were supplied afterwards, and corrected for its size, with r²SCAN's changes of energy in a larger supercell of 190 atoms", "program": "Our DFT code, after the semilocal runs in VASP 6.6.1, with our own scripts for the search, the relaxations and the size correction", "known_error": "As it's run here, 19 levels of single donors were 0.10 eV from measured ones on average, or 32% of their mean depth. It gave no value for 1 more, which may be the harder ones. The tests of the method as it's run here weren't blind: the calculation, and our rules for which values count, were refined after results on those cases had been seen, though nothing was fitted to them. With an earlier build of VASP, no larger supercell and the atoms held, a blind test missed our pass mark on 20 donors, whose depths were 0.13 eV from measured ones on average (59% of the mean depth)."}, "values": {"host_band_gap_eV": 8.12, "stable_charges": [5, 1, -1], "further_charges_may_be_stable": true, "transition_levels": [{"charges": "+5/+1", "above_valence_band_eV": 0.95, "below_conduction_band_eV": 7.17}, {"charges": "+1/-1", "above_valence_band_eV": 7.6, "below_conduction_band_eV": 0.52}]}}, "DD-RSH-CAM": {"method": {"name": "DD-RSH-CAM supercell at one k-point, with the atoms relaxed from where r²SCAN left them after a search in PBEsol, and also from where the other hybrid did, and from the structures that were supplied afterwards, and corrected for its size, with r²SCAN's changes of energy in a larger supercell of 190 atoms", "program": "Our DFT code, after the semilocal runs in VASP 6.6.1, with our own scripts for the search, the relaxations and the size correction", "known_error": "As it's run here, 20 levels of single donors were 0.15 eV from measured ones on average, or 50% of their mean depth, and mostly too deep. The tests of the method as it's run here weren't blind: the calculation, and our rules for which values count, were refined after results on those cases had been seen, though nothing was fitted to them. With an earlier build of VASP, no larger supercell and the atoms held, a blind test missed our pass mark on 17 donors, whose depths were 0.19 eV from measured ones on average (79% of the mean depth)."}, "values": {"host_band_gap_eV": 9.99, "stable_charges": [5, 1, -1], "further_charges_may_be_stable": true, "transition_levels": [{"charges": "+5/+1", "above_valence_band_eV": 2.21, "below_conduction_band_eV": 7.78}, {"charges": "+1/-1", "above_valence_band_eV": 8.92, "below_conduction_band_eV": 1.07}]}}}, "agreement": "The functionals r²SCAN, HSE06 and DD-RSH-CAM agree that this defect can turn positive (a donor level), but not on whether it can also turn negative (an acceptor level): in r²SCAN it is stable at a charge of +5, +1 and 0; in HSE06 and DD-RSH-CAM at +5, +1 and −1. A level counts here however deep it is, and needn't dope the crystal. Further charges may be stable in each. Of the levels that can be compared, (+5/+1) differs most: r²SCAN, HSE06 and DD-RSH-CAM put it 12%, 12% and 22% of the way up their gaps, and differ by 10% of the gap. Levels that aren't settled in r²SCAN are left out of this comparison, and may differ more. These results aren't independent: they share the structures that were supplied, the hybrids otherwise start from r²SCAN's structures and spins, or from each other's, and try no other charge, and r²SCAN takes HSE06's band edges.", "formation_energy_from_the_elements_in_mid_gap": {"about": "The guest comes from its element at 0 K, and any atom that it replaces returns to its own, so no compound limits their chemical potentials. The Fermi level is in the middle of HSE06's gap, and each method has its own lowest charge there. The elements have r²SCAN's structures and magnetic orders in each method, but for weak moments and moves worth under 0.05 eV, and any change that r²SCAN found in a larger supercell is added in each, unless the notes on HSE06 say otherwise. Unless it's noted otherwise, the r²SCAN and rev-vdW-DF2 values are VASP's, shifted by our DFT code's difference from it on single points in r²SCAN. The HSE06 value comes from the same code and supercells as its levels, with no dispersion forces. The rev-vdW-DF2 value comes from single points in VASP on r²SCAN's structures and spins, at each charge within 0.5 eV of the lowest in r²SCAN. HSE06's and rev-vdW-DF2's formation energies haven't been checked against measurements.", "r²SCAN": {"program": "VASP, shifted towards our DFT code", "charge": 1, "energy_eV": 9.15}, "HSE06": {"program": "our DFT code", "charge": 1, "energy_eV": 8.88, "by_charge_with_fermi_level_at_valence_band_top_eV": {"+5": 1.03, "+1": 4.82, "−1": 20.02}}, "rev-vdW-DF2": {"program": "VASP, shifted towards our DFT code", "charge": 1, "energy_eV": 9.19}, "agreement": {"on_the_sign": "they agree", "spread_eV": 0.31, "spread_as_percent_of_the_mean_size": 3}}, "explaining_quantities": {"about": "These are for the first supercell, and the charges that came out stable, except those whose energy is only an estimate. Each functional relaxes from the last one's structure, and stops once it's predicted to gain under 8 meV more (16 in r²SCAN, after its first step), so distances may be a few hundredths of an Å off its own minimum, or still the last one's. One k-point can split bonds that should be equal, by as much as 6% for a soft centre in a narrow gap, and so a splitting of that size doesn't show a real distortion. A guest's move off its site may be false too. Orbitals are Kohn–Sham ones at the supercell's one k-point, which misses the band edges, and count from that functional's own valence-band top with no correction for the cell's charge, so they aren't transition levels. The nearest atoms needn't all be bonded.", "host_band_edges_on_r²SCAN's_structure_with_the_mean_potentials_aligned": {"r²SCAN": {"valence_band_top_eV": 0.0, "conduction_band_bottom_eV": 7.15}, "HSE06": {"valence_band_top_eV": -0.88, "conduction_band_bottom_eV": 7.23}}, "host_static_permittivity_in_r²SCAN_principal_values": [9.4, 9.4, 11.4], "r²SCAN": {"moments_and_shares": "within VASP's atomic spheres", "nearest_atoms_of_the_replaced_atom_Å": {"Al": [1.86, 1.86, 1.97, 1.97]}, "by_charge": {"+5": {"nearest_atoms_Å": {"O": [1.73, 1.75, 2.56, 2.57]}, "guest_off_its_site_Å": 1.31, "largest_move_of_a_host_atom_Å": 1.58, "the_cell's_moment_μB": 0, "highest_filled_orbital": {"eV": 0.33, "percent_on_the_guest": 30}, "lowest_empty_orbital": {"eV": 3.06, "percent_on_the_guest": 40}}, "+1": {"nearest_atoms_Å": {"Al": [2.18, 2.18, 2.29, 2.29], "O": [2.69, 2.69, 2.71, 2.71, 2.72, 2.72]}, "guest_off_its_site_Å": 0.17, "largest_move_of_a_host_atom_Å": 0.41, "the_cell's_moment_μB": 0, "highest_filled_orbital": {"eV": 0.09, "percent_on_the_guest": 27}, "lowest_empty_orbital": {"eV": 8.03, "percent_on_the_guest": 1}}, "0": {"is_settled": false, "nearest_atoms_Å": {"Al": [2.2, 2.22, 2.27, 2.68], "O": [2.62, 2.64, 2.65, 2.67, 2.68]}, "guest_off_its_site_Å": 0.21, "largest_move_of_a_host_atom_Å": 1.15, "percent_of_the_trapped_carrier_on_the_guest": 0}}}, "HSE06": {"moments_and_shares": "Hirshfeld's and Voronoi's, in our DFT code", "nearest_atoms_of_the_replaced_atom_Å": {"Al": [1.86, 1.86, 1.97, 1.97]}, "by_charge": {"+5": {"nearest_atoms_Å": {"O": [1.7, 1.72, 2.57, 2.58]}, "guest_off_its_site_Å": 1.33, "largest_move_of_a_host_atom_Å": 1.58, "the_cell's_moment_μB": 0, "highest_filled_orbital": {"eV": 0.44, "percent_on_the_guest": 32}, "lowest_empty_orbital": {"eV": 4.63, "percent_on_the_guest": 36}}, "+1": {"nearest_atoms_Å": {"Al": [2.19, 2.19, 2.3, 2.3], "O": [2.7, 2.7, 2.7, 2.7, 2.72, 2.72]}, "guest_off_its_site_Å": 0.18, "largest_move_of_a_host_atom_Å": 0.42, "the_cell's_moment_μB": 0, "highest_filled_orbital": {"eV": 0.21, "percent_on_the_guest": 30}, "lowest_empty_orbital": {"eV": 9.01, "percent_on_the_guest": 1}}, "-1": {"nearest_atoms_Å": {"Al": [2.2, 2.23, 2.27, 2.66], "O": [2.62, 2.63, 2.63, 2.67, 2.68]}, "guest_off_its_site_Å": 0.21, "largest_move_of_a_host_atom_Å": 1.12, "the_cell's_moment_μB": 0, "highest_filled_orbital": {"eV": 5.7, "percent_on_the_guest": 0}, "lowest_empty_orbital": {"eV": 9.11, "percent_on_the_guest": 3}}}}, "DD-RSH-CAM": {"moments_and_shares": "Hirshfeld's and Voronoi's, in our DFT code", "nearest_atoms_of_the_replaced_atom_Å": {"Al": [1.86, 1.86, 1.97, 1.97]}, "by_charge": {"+5": {"nearest_atoms_Å": {"O": [1.69, 1.7, 2.62, 2.62]}, "guest_off_its_site_Å": 1.34, "largest_move_of_a_host_atom_Å": 1.59, "the_cell's_moment_μB": 0, "highest_filled_orbital": {"eV": 0.58, "percent_on_the_guest": 37}, "lowest_empty_orbital": {"eV": 6.87, "percent_on_the_guest": 35}}, "+1": {"nearest_atoms_Å": {"Al": [2.19, 2.19, 2.31, 2.31], "O": [2.7, 2.7, 2.7, 2.7, 2.73, 2.73]}, "guest_off_its_site_Å": 0.18, "largest_move_of_a_host_atom_Å": 0.42, "the_cell's_moment_μB": 0, "highest_filled_orbital": {"eV": 0.36, "percent_on_the_guest": 36}, "lowest_empty_orbital": {"eV": 10.98, "percent_on_the_guest": 1}}, "-1": {"nearest_atoms_Å": {"Al": [2.21, 2.24, 2.28, 2.68], "O": [2.64, 2.64, 2.65, 2.69, 2.69]}, "guest_off_its_site_Å": 0.2, "largest_move_of_a_host_atom_Å": 1.13, "the_cell's_moment_μB": 0, "highest_filled_orbital": {"eV": 6.24, "percent_on_the_guest": 0}, "lowest_empty_orbital": {"eV": 11.08, "percent_on_the_guest": 3}}}}}, "structure": {"host": {"relaxed_in": "r²SCAN", "relaxed_by": "our DFT code", "cell": {"a": 4.759, "c": 12.996}, "sites": [["Al", "12c", 0, 0, 0.1481], ["O", "18e", 0.3064, 0, 0.25]], "starting_structure": "a measured one from the Crystallography Open Database"}, "defect_in_r²SCAN": {"supercell_vectors_Å": [[-4.759, -8.244, 0.0], [-9.519, 0.0, 0.0], [-4.759, -2.748, -8.664]], "the_16_nearest_atoms_from_the_guest_by_charge_Å": {"+5": [["O", -1.04, 1.34, 0.33], ["O", -0.95, -1.43, 0.29], ["O", 0.79, 1.4, -1.99], ["O", 0.58, -1.52, -1.99], ["Al", -0.16, 0.0, -2.68], ["O", -1.84, 0.11, -1.99], ["O", 0.56, 1.48, 2.44], ["O", 0.78, -1.4, 2.43], ["Al", 2.35, 1.56, -0.77], ["Al", -0.14, -2.84, -0.7], ["Al", -0.13, 2.78, 1.18], ["Al", 2.3, -1.55, 1.24], ["Al", -2.63, 1.35, -0.7], ["O", -1.83, -0.14, 2.45], ["Al", -0.16, -0.02, 3.1], ["O", 1.46, 2.78, 0.23]], "+1": [["Al", 0.96, -1.67, 1.02], ["Al", 0.96, 1.67, -1.03], ["Al", -1.76, -0.05, 1.47], ["Al", -1.76, 0.05, -1.47], ["O", -2.38, 1.26, -0.02], ["O", -2.38, -1.26, 0.02], ["O", 1.53, -0.18, 2.22], ["O", 1.53, 0.18, -2.22], ["O", -0.69, -1.41, 2.21], ["O", -0.69, 1.42, -2.22], ["O", -0.92, -1.45, -2.19], ["O", -0.92, 1.46, 2.18], ["O", 2.47, -1.3, 0.04], ["O", 2.47, 1.31, -0.05], ["O", 0.04, -2.91, 0.04], ["O", 0.04, 2.91, -0.05]], "0, not settled": [["Al", 1.14, 1.71, -0.78], ["Al", 1.08, -1.53, 1.19], ["Al", -1.64, 0.04, 1.56], ["O", -2.25, -1.31, 0.34], ["O", -0.68, -1.52, -2.05], ["O", -0.45, 1.58, -2.08], ["O", -2.27, 1.37, 0.35], ["Al", -1.42, 0.09, -2.27], ["O", 1.74, 0.24, -2.03], ["O", -0.52, -1.33, 2.39], ["O", 0.21, -2.85, 0.24], ["O", 1.67, -0.11, 2.37], ["O", 2.62, -1.23, 0.23], ["O", -0.73, 1.52, 2.38], ["O", 2.63, 1.35, 0.19], ["O", 0.22, 2.96, 0.17]]}}}, "notes": {"on all the methods": ["Charges from +5 to −1 were calculated, in a supercell of 80 atoms whose images lie 9.5 Å apart. There, at one mean-value k-point, away from Γ, VASP relaxed 64 defect structures with PBEsol, and then, with r²SCAN, the best at each charge that the defect held. A relaxation stops, often at its first step in the second functional, once it is predicted to gain under 4 meV more in the first or 8 meV in the second (16 after its first step), and that gain is counted. One that runs out of steps may have up to 50 meV left. The size correction (after Kumagai and Oba) uses a static permittivity of 9.4 to 11.4 by axis. Of the structures in PBEsol, 32 began from random distortions, at charges of +3, +2, +1 and −1, and ten of these came to no usable end. Where PBEsol left other forms near the best there, the lowest few were relaxed in r²SCAN too. Last, three in PBEsol began from the best structure of a nearby charge. That stage, with its finds carried to nearby charges, lowered the first supercell's own state by 0.54 eV at +3. After all that, four more structures were supplied, since other runs of ours suggested a lower state or a further stable charge. At +5, +4, +3 and +2 there were four from a separate search of ours for the same defect, in r²SCAN and HSE06, whose moves of the atoms were copied from a wider supercell. Each was relaxed in r²SCAN in the first supercell and, if it was sound there, in the larger one, which decides. That lowered r²SCAN's own state by 0.53 eV at +3. At +5 and +4 it gave the only state that the defect holds by itself in r²SCAN. At +2 it gave no clearly lower state that is counted in r²SCAN. This study's search in PBEsol hadn't reached +5 and +4. No such find was supplied at other charges, whose changes in the larger supercell stay as they were.", "Only the nearest neighbours are listed, so longer bonds may be left out.", "Every value leaves out spin–orbit coupling, which in r²SCAN hardly changes the host's gap.", "The host was relaxed with its symmetry kept. On a coarser k-mesh that both codes took, VASP's gap with the supercell's PAW files differs from our DFT code's in HSE06 by −0.025 eV (−0.3%), and in DD-RSH-CAM by −0.117 eV (−1.2%). The conduction-band bottom is set by our DFT code's gap, so depths below it from VASP's cells would change by as much against VASP's own.", "DD-RSH-CAM's share of exact exchange comes from the electronic permittivity in r²SCAN, and wasn't made self-consistent. Fitted to the screening in the random-phase approximation on r²SCAN's bands, its inverse range is 1.56 Å⁻¹.", "The search can still miss a lower structure. In 91 settled defects of a random sample, twelve further random starting structures at each charge that they held lowered the least energy at some Fermi level by over 0.1 eV in 11, in r²SCAN's first supercell. The median of those falls was 0.4 eV (17% of the gap), and the largest 1.9 eV. Counting unstable charges too, 27 of 424 states fell by over 0.1 eV. This record's values include no such further random structures.", "To scale any error here, 0.1 eV is 1.2% of this crystal's gap in HSE06. The tests and other runs of ours that the methods' notes cite mostly used earlier builds of the programs."], "on r²SCAN": ["Aligned by the mean electrostatic potential, HSE06's valence-band top lies 0.88 eV below r²SCAN's, and its conduction-band bottom 0.07 eV above r²SCAN's, whose gap is 7.15 eV with the supercell's settings. Unless it is said below, a deep level stays put while those edges move, so its depth changes by that edge's shift.", "With r²SCAN, VASP also relaxed the states that are stable or nearly so in a larger supercell, of 190 atoms whose images lie 12.7 Å apart, and corrected them likewise. That changed their energies by +0.11 eV at +5, +0.13 eV at +4, −0.12 eV at +3, −0.10 eV at +2, −0.09 eV at +1, −0.26 eV at 0 with the electron trapped and −0.30 eV at −1. The results include those changes, while the structures and the relaxation that follows a capture are the first cell's. Any other charge takes the change of the nearest one that was repeated without a trapped carrier. Counting from the valence-band top, the first cell alone gave (+5/+1) at 1.00 eV; (+1/0) at 7.41 eV. Not all of that is settled. A still larger cell might move (+1/0) by up to as much again, either way.", "The level (+5/+1) takes more than one electron at once (negative U), and there the charge +4 lies 0.20 eV higher, +3 lies 0.34 eV higher and +2 lies 0.39 eV higher. It isn't known whether the defect can turn negative.", "At a charge of +1, it has 4 Al at 2.18 to 2.29 Å, where O had 4 Al at 1.86 to 1.97 Å. At a charge of +5, it has 2 O at 1.74 Å, where O had 4 Al at 1.86 to 1.97 Å (of which 4 Al are now 2.68 to 3.10 Å away), and lies 1.3 Å off the site, and 2 Al atoms have moved 1.5 to 1.6 Å away from the defect's site. At a charge of 0 the defect has the localised electron. 28% of its orbital is on one Al, with 41% in all on three O and 8% on another Al nearby. The first Al's 5 bonds to O, of 1.76 to 2.08 Å, change by between −0.10 and +1.04 Å, and its bond to Br, of 2.29 Å, lengthens by 0.38 Å. The Al moves 1.01 Å relative to those neighbours. Of the atoms that hold it, one Al and one O close from 3.38 to 2.58 Å.", "At a charge of −1 it or the atoms near it can rearrange, but the best such structure that was found misses being stable by 0.25 eV where it comes nearest: it has 4 Al at 2.19 to 2.67 Å and 4 O at 2.64 to 2.67 Å, where O had 4 Al at 1.86 to 1.97 Å and 4 O at 2.53 to 2.73 Å, and one Al atom has moved 1.1 Å away from the defect's site.", "At a charge of +5 the defect can capture an electron from the conduction-band bottom, which frees 6.96 eV. The atoms then move, by 3.2 amu^½ Å in mass-weighted distance, and give 2.04 eV to phonons, so the emission peaks at 4.92 eV. Of that relaxation, 0.54 eV is the correction for the cell's size, mostly for the ions' polarisation beyond it. The motion and its forces are only those within the cell. By the forces that set off that motion, the phonons' mean energy is 77 meV, and so the Huang–Rhys factor is 26. That makes the band 0.93 eV wide at half its height in the cold, and 0.98 eV at 300 K. The two states' parabolas cross 3.0 eV up, which is the classical barrier to capture without light. Any error in HSE06's gap passes into these energies. This capture is at the level (+5/+4), 1.15 eV above the valence-band top and 6.96 eV below the conduction-band bottom. That isn't among the levels above, since the state at a charge of +4 misses being stable by 0.20 eV where it comes nearest. In that state, with one unpaired electron and 84% of the atoms' spin on one O and one Br, it has 2 O at 1.77 to 2.13 Å, where O had 4 Al at 1.86 to 1.97 Å (of which 4 Al are now 2.63 to 2.92 Å away), and lies 1.1 Å off the site, and 2 Al atoms have moved 1.5 Å away from the defect's site. Stiff modes rule the phonons' mean energy, so the Huang–Rhys factor is a lower bound. In our tests of an earlier version of this method in GaN, emission peaks were 0.15 to 0.9 eV too low, or 4 to 26% of its gap.", "At a charge of +5 the correction for the cell's size is 5.1 eV. It takes the charge as a point, and hasn't been tested here at so high a charge, so what rests on that state is less sure than usual. The study stops at a charge of +5, though the defect may have more electrons to lose. So a level may be missing, and the formation energy too high where the Fermi level is low. At a charge of −1 the extra electrons spread widely from each of the search's usual starting structures that settled in PBEsol, whose conduction band lies too low. So four distorted starting structures were relaxed again at a k-point where that band lies 0.83 eV higher. The lowest structure that kept those electrons localised was relaxed in r²SCAN at the usual k-point, and kept them there too.", "At a charge of 0 the electron is loosely trapped. In our tests such ones came out up to 1.1 eV deeper than in HSE06, so that charge's energy and levels aren't settled.", "These numbers aren't settled, and are only for information. With the Fermi level at the valence-band top, the formation energy came out at 8.50 eV at a charge of 0. A localised carrier's energy is from an orbital of the distorted cell without it, and moves with its band edge from r²SCAN to HSE06. Counted from the valence-band top, the runs put the level (+1/0) at 7.25 eV.", "Br₂ and O₂ are taken as no richer than at 1000 K and 1 bar, and all else is at 0 K. With the Fermi level less than 0.50 eV above the valence-band top its energy is below zero, so it would form until it had pushed the Fermi level back.", "The size correction reaches 5.1 eV in the first supercell, so the energy at a charge of +5, +4 and +3 is less sure. By this method, the last hole at a charge of +5 is bound hardly more deeply, if at all, than one that traps itself in the perfect crystal, which gains 0.80 eV with its self-interaction avoided. So it may belong or pass to the host, and that charge may not be stable. HSE06 often makes so wide a gap too narrow, by a few tenths of an eV or, in the widest, by over 2 eV, so levels may lie further from one edge or both than is given, and one just inside the true gap may be missed. The edges' error also passes into the formation energies of charged states, and of those with a shallow or localised carrier.", "The chemical potentials rest on energies at 0 K in r²SCAN, by our DFT code, of the elements, the host and any competing phases, each relaxed within its symmetry and searched for lower magnetic states in small cells. Those phases were picked from lists of known and predicted crystals by earlier calculations and learned potentials' estimates, so one may have been missed. Unmeasured cells that seem to be only the host with a little of the guest weren't counted.", "The potentials depend on a compound that is made of molecules, and is counted as a solid at 0 K. If it's a gas in a real growth, the defect's cost could differ by an eV or more."], "on HSE06": ["Our DFT code then relaxed the perfect cell and eleven of the defect's structures in HSE06, on the same lattice. The perfect cell's atoms hardly moved. The valence-band top and the gap of 8.12 eV are HSE06's by our DFT code for the crystal's own cell, whose atoms were relaxed likewise, but on a k-mesh and with its symmetry kept. That widened the gap by 0.01 eV.", "At each structure's end our DFT code searched for a lower electronic state, with the net spin free. The atoms were held in that search, so it can miss a state that is lower only once they have moved. For the states that count it found none more than 0.03 eV lower.", "At a charge of +2 the defect was also relaxed from the structure and spin that it has in DD-RSH-CAM, which gave no clearly lower state that it holds tightly. Last, this hybrid relaxed the defect straight from each supplied structure. At +5, +4, +3 and +2 that gave the state that counts, whose gain on relaxing is from there.", "With r²SCAN, VASP also relaxed the states that are stable or nearly so in a larger supercell, of 190 atoms whose images lie 12.7 Å apart, and corrected them likewise. That changed their energies by +0.11 eV at +5, +0.13 eV at +4, −0.12 eV at +3, −0.10 eV at +2, −0.09 eV at +1, −0.26 eV at 0 and −0.30 eV at −1. HSE06 wasn't run in that cell, and its energies at those charges are given the same changes. A still larger cell might move a level by up to as much again, either way. Any other charge takes the change of the nearest one that was repeated without a trapped carrier. Where its own electron is spread and not trapped, that state takes the change of the one without it. But the hybrid's state takes −0.07 eV at +2 instead, which is r²SCAN's change for another of its structures or spins.", "As the Fermi level rises through the gap, the defect's charge goes from +5 to +1, then −1. (+5/+1) lies 0.95 eV above the valence-band top and 7.17 eV below the conduction-band bottom. It takes more than one electron at once (negative U), and there the charge +4 lies 0.28 eV higher, +3 lies 0.71 eV higher and +2 lies 0.44 eV higher. (+1/−1) lies 7.60 eV above the valence-band top and 0.52 eV below the conduction-band bottom. It takes more than one electron at once (negative U), and there the charge 0 lies 0.37 eV higher.", "Counting from the valence-band top, the study from r²SCAN's energies, in HSE06's gap of 8.11 eV on r²SCAN's structure, has (+5/+1) at 0.94 eV; (+1/0) at 7.25 eV. That study's energy at a charge of 0 isn't plain r²SCAN's, whose self-interaction tends to spread a carrier. The trapped electron's energy is taken from its orbital, as calculated in the same structure without that carrier. Not all of that study's levels are settled.", "At a charge of +1, it has 4 Al at 2.19 to 2.30 Å, where O had 4 Al at 1.86 to 1.97 Å. At a charge of −1, it has 4 Al at 2.20 to 2.66 Å and 5 O at 2.62 to 2.68 Å, where O had 4 Al at 1.86 to 1.97 Å and 5 O at 2.53 to 2.73 Å, and one Al atom has moved 1.1 Å away from the defect's site. At a charge of +5, it has 2 O at 1.71 Å, where O had 4 Al at 1.86 to 1.97 Å (of which 4 Al are now 2.69 to 3.10 Å away), and lies 1.3 Å off the site, and 2 Al atoms have moved 1.5 to 1.6 Å away from the defect's site.", "The defect's own relaxation in HSE06 gained 1.04 eV at +5, 0.98 eV at +4, 0.54 eV at +3, 0.59 eV at +2, 0.01 eV at +1, 0.02 eV at 0 and 0.02 eV at −1. With self-interaction taken out, the study in r²SCAN traps an electron 0.86 eV from the conduction-band bottom, at a charge of 0. Methods can differ by half an eV or more on such a carrier, even on one structure.", "The following capture's numbers are only for information, and aren't settled, since one of its two states isn't counted as stable. At a charge of +5 the defect can capture an electron from the conduction-band bottom, which frees 6.90 eV. The atoms then move, by 3.1 amu^½ Å in mass-weighted distance, and give 2.21 eV to phonons, so the emission peaks at 4.69 eV. Of that relaxation, 0.54 eV is the correction for the cell's size, mostly for the ions' polarisation beyond it. The motion and its forces are only those within the cell. By the forces that set off that motion, the phonons' mean energy is 77 meV, and so the Huang–Rhys factor is 29. That makes the band 0.97 eV wide at half its height in the cold, and 1.02 eV at 300 K. The two states' parabolas cross 2.5 eV up, which is the classical barrier to capture without light. Any error in HSE06's gap passes into these energies. This capture is at the level (+5/+4), 1.22 eV above the valence-band top and 6.90 eV below the conduction-band bottom. That isn't among the levels above, since the state at a charge of +4 misses being stable by 0.28 eV where it comes nearest. In that state, with one unpaired electron and 79% of the atoms' spin on one O and one Br, it has 2 O at 1.75 to 2.12 Å, where O had 4 Al at 1.86 to 1.97 Å (of which 4 Al are now 2.65 to 2.91 Å away), and lies 1.1 Å off the site, and 2 Al atoms have moved 1.5 Å away from the defect's site.", "At a charge of +5 the correction for the cell's size is 3.7 eV. It takes the charge as a point, and hasn't been tested here at so high a charge, so what rests on that state is less sure than usual. The study stops at a charge of +5, though the defect may have more electrons to lose. So a level may be missing where the Fermi level is low. At a charge of −1 the extra electrons spread widely from each of the search's usual starting structures that settled in PBEsol, whose conduction band lies too low. So four distorted starting structures were relaxed again at a k-point where that band lies 0.83 eV higher. The lowest structure that kept those electrons localised was relaxed in r²SCAN at the usual k-point, and kept them there too.", "No starting structure in the search itself put a second electron into the first one's distortion, so a state with two may lie lower than any here, which would deepen its level or add one.", "In the study in r²SCAN, the last hole at a charge of +5 is bound hardly more deeply, if at all, than one that traps itself in the perfect crystal, which gains 0.80 eV with its self-interaction avoided. So it may belong or pass to the host, and that charge may not be stable. HSE06 often makes so wide a gap too narrow, by a few tenths of an eV or, in the widest, by over 2 eV, so levels may lie further from one edge or both than is given, and one just inside the true gap may be missed."], "on DD-RSH-CAM": ["Our DFT code then relaxed the perfect cell and eleven of the defect's structures in DD-RSH-CAM, on the same lattice. The perfect cell's atoms hardly moved. The valence-band top and the gap of 9.99 eV are DD-RSH-CAM's by our DFT code for the crystal's own cell, whose atoms were relaxed likewise, but on a k-mesh and with its symmetry kept. That widened the gap by 0.01 eV. DD-RSH-CAM's share of exact exchange falls from 100% at short range to 32% at long range, which is the inverse of the crystal's electronic permittivity, and is half way between at 0.3 Å.", "At each structure's end our DFT code searched for a lower electronic state, with the net spin free. The atoms were held in that search, so it can miss a state that is lower only once they have moved. For the states that count it found none more than 0.03 eV lower.", "At a charge of +2 the defect was also relaxed from the structure and spin that it has in HSE06, which gave no clearly lower state that it holds tightly. Last, this hybrid relaxed the defect straight from each supplied structure. At +5, +4, +3 and +2 that gave the state that counts, whose gain on relaxing is from there.", "With r²SCAN, VASP also relaxed the states that are stable or nearly so in a larger supercell, of 190 atoms whose images lie 12.7 Å apart, and corrected them likewise. That changed their energies by +0.11 eV at +5, +0.13 eV at +4, −0.12 eV at +3, −0.10 eV at +2, −0.09 eV at +1, −0.26 eV at 0 and −0.30 eV at −1. DD-RSH-CAM wasn't run in that cell, and its energies at those charges are given the same changes. A still larger cell might move a level by up to as much again, either way. Any other charge takes the change of the nearest one that was repeated without a trapped carrier. Where its own electron is spread and not trapped, that state takes the change of the one without it. But the hybrid's state takes −0.07 eV at +2 instead, which is r²SCAN's change for another of its structures or spins.", "As the Fermi level rises through the gap, the defect's charge goes from +5 to +1, then −1. (+5/+1) lies 2.21 eV above the valence-band top and 7.78 eV below the conduction-band bottom. It takes more than one electron at once (negative U), and there the charge +4 lies 0.16 eV higher, +3 lies 0.29 eV higher and +2 lies 0.18 eV higher. (+1/−1) lies 8.92 eV above the valence-band top and 1.07 eV below the conduction-band bottom. It takes more than one electron at once (negative U), and there the charge 0 lies 0.30 eV higher.", "Counting from the valence-band top, the study from r²SCAN's energies, in HSE06's gap of 8.1 eV, has (+5/+1) at 0.94 eV; (+1/0) at 7.25 eV. That puts (+5/+1) 7.17 eV and (+1/0) 0.86 eV below HSE06's conduction-band bottom. That study's energy at a charge of 0 isn't plain r²SCAN's, whose self-interaction tends to spread a carrier. The trapped electron's energy is taken from its orbital, as calculated in the same structure without that carrier. Not all of that study's levels are settled.", "At a charge of +1, it has 4 Al at 2.19 to 2.31 Å, where O had 4 Al at 1.86 to 1.97 Å. At a charge of −1, it has 4 Al at 2.21 to 2.68 Å and 5 O at 2.64 to 2.69 Å, where O had 4 Al at 1.86 to 1.97 Å and 5 O at 2.52 to 2.73 Å, and one Al atom has moved 1.1 Å away from the defect's site. At a charge of +5, it has 2 O at 1.69 Å, where O had 4 Al at 1.86 to 1.97 Å (of which 4 Al are now 2.72 to 3.08 Å away), and lies 1.3 Å off the site, and 2 Al atoms have moved 1.6 Å away from the defect's site.", "The defect's own relaxation in DD-RSH-CAM gained 1.05 eV at +5, 1.01 eV at +4, 0.57 eV at +3, 0.66 eV at +2, 0.02 eV at +1, 0.04 eV at 0 and 0.04 eV at −1. With self-interaction taken out, the study in r²SCAN traps an electron 0.86 eV from the conduction-band bottom, at a charge of 0. Methods can differ by half an eV or more on such a carrier, even on one structure.", "The following capture's numbers are only for information, and aren't settled, since one of its two states isn't counted as stable. At a charge of +5 the defect can capture an electron from the conduction-band bottom, which frees 7.62 eV. The atoms then move, by 3.2 amu^½ Å in mass-weighted distance, and give 2.49 eV to phonons, so the emission peaks at 5.13 eV. Of that relaxation, 0.54 eV is the correction for the cell's size, mostly for the ions' polarisation beyond it. The motion and its forces are only those within the cell. By the forces that set off that motion, the phonons' mean energy is 76 meV, and so the Huang–Rhys factor is 33. That makes the band 1.02 eV wide at half its height in the cold, and 1.08 eV at 300 K. The two states' parabolas cross 2.6 eV up, which is the classical barrier to capture without light. Any error in DD-RSH-CAM's gap passes into these energies. This capture is at the level (+5/+4), 2.37 eV above the valence-band top and 7.62 eV below the conduction-band bottom. That isn't among the levels above, since the state at a charge of +4 misses being stable by 0.16 eV where it comes nearest. In that state, with one unpaired electron and 63% of the atoms' spin on one O, it has 1 O at 1.73 Å, where O had 4 Al at 1.86 to 1.97 Å (of which 4 Al are now 2.66 to 2.91 Å away), and lies 1.1 Å off the site, and 2 Al atoms have moved 1.5 Å away from the defect's site.", "At a charge of +5 the correction for the cell's size is 3.8 eV. It takes the charge as a point, and hasn't been tested here at so high a charge, so what rests on that state is less sure than usual. The study stops at a charge of +5, though the defect may have more electrons to lose. So a level may be missing where the Fermi level is low. At a charge of −1 the extra electrons spread widely from each of the search's usual starting structures that settled in PBEsol, whose conduction band lies too low. So four distorted starting structures were relaxed again at a k-point where that band lies 0.83 eV higher. The lowest structure that kept those electrons localised was relaxed in r²SCAN at the usual k-point, and kept them there too.", "No starting structure in the search itself put a second electron into the first one's distortion, so a state with two may lie lower than any here, which would deepen its level or add one.", "In the study in r²SCAN, the last hole at a charge of +5 is bound hardly more deeply, if at all, than one that traps itself in the perfect crystal, which gains 0.80 eV with its self-interaction avoided. So it may belong or pass to the host, and that charge may not be stable. In our tests on oxides of Zn, Cd or main-group metals, DD-RSH-CAM's gap was usually wider than the measured one, in nine of them by 0.7 eV on average. So this gap may be too wide, and levels may lie nearer one edge or both than is given."]}, "run_times": ["HSE06 single point, with a search for lower states, in our DFT code, 2 runs (80 atoms): 145 to 378 s each on 8 vCPUs (AMD EPYC, Intel Xeon).", "HSE06 relaxation, with a search for lower states, in our DFT code, 5 runs (80 atoms): 60 to 581 s each on 8 vCPUs (AMD EPYC).", "HSE06 band edges of the host in our DFT code (10 atoms): 10 s on 16 vCPUs (AMD EPYC).", "HSE06 relaxation of the host's own cell in our DFT code (10 atoms): 27 s on 8 vCPUs (Intel Xeon).", "HSE06 band edges of the host in our DFT code (10 atoms): 23 s on 8 vCPUs (AMD EPYC).", "HSE06 relaxation, with a search for lower states, in our DFT code, 7 runs (80 atoms): 14 to 30 s each on one H200.", "DD-RSH-CAM single point, with a search for lower states, in our DFT code, 2 runs (80 atoms): 190 to 356 s each on 8 vCPUs (AMD EPYC).", "DD-RSH-CAM relaxation, with a search for lower states, in our DFT code, 5 runs (80 atoms): 142 to 934 s each on 8 vCPUs (AMD EPYC).", "DD-RSH-CAM band edges of the host in our DFT code (10 atoms): 16 s on 16 vCPUs (AMD EPYC).", "DD-RSH-CAM relaxation of the host's own cell in our DFT code (10 atoms): 128 s on 8 vCPUs (Intel Xeon).", "DD-RSH-CAM band edges of the host in our DFT code (10 atoms): 110 s on 8 vCPUs (Intel Xeon).", "DD-RSH-CAM relaxation, with a search for lower states, in our DFT code, 8 runs (80 atoms): 13 to 53 s each on one H200.", "HSE06 single point of a reference in our DFT code, 2 runs (2 to 4 atoms): 10 to 15 s each on 8 vCPUs (AMD EPYC).", "r²SCAN single point, with a search for lower states, in our DFT code, 4 runs (80 atoms): 28 to 42 s each on 8 vCPUs (AMD EPYC, Intel Xeon).", "r²SCAN single point of a reference in our DFT code, 2 runs (2 to 4 atoms): 4 to 9 s each on 8 vCPUs (AMD EPYC, Intel Xeon)."]}